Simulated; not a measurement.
{"formula": "Bi4CoFe3O12", "space_group": "P1", "property": "magnetic ordering temperature, exchange couplings and magnons", "method": {"name": "r²SCAN linear response, with a classical Monte Carlo", "program": "The DFT code and UppASD 6.0.2", "known_error": "On insulators it came within a fifth of the measured ordering temperature for 10 of 16 in our first test, but within a quarter for only 3 of 11 in a second, where it gave 0.5 to 5 times the measured one."}, "notes": ["These values belong to the calculated collinear order, which may well not be the real one, and another order would have others.", "The spins are turned slightly, with all the electrons free to relax, and the energy is mapped on E = −Σ J e·e over pairs of unit vectors, so a positive J favours parallel spins.", "In a ferrimagnet the Curie–Weiss temperature describes only the susceptibility far above the transition, and says little about the transition itself.", "The response is on a k-mesh of 108 points, with 212 empty bands and a smearing of 0.05 eV.", "The response leaves out the U with which the crystal was relaxed.", "The Curie–Weiss temperature is much rougher than an ordering temperature, and can have the wrong sign where couplings compete.", "A coupling's neighbours are the number of such pairs that an atom of its first site has, on average.", "For Cr, Mn, Fe and Ni, r²SCAN's couplings are about 1.1 to 1.7 times too strong (judging by Alaei et al., arXiv:2504.15764). Classical spins order too low, which partly hides that in the temperature.", "An element's sites are numbered as they come in the structure.", "The values leave out spin–orbit coupling.", "The remaining notes are on the crystal's structure and ground state.", "In our tests on oxides, the gap in r²SCAN with a U missed measured ones by 0.5 eV on average, and was about as often too wide as too narrow.", "r²SCAN+U can choose the wrong magnetic order, or give one to a crystal that really has none."], "values": {"curie_temperature_K": 644, "mean_field_temperature_K": 889, "curie_weiss_temperature_K": -869, "model_keeps_the_order": true, "magnon_bandwidth_meV": 123, "mean_spins_with_what_they_induce_μB": {"Co": 3.65, "Fe1": 4.69, "Fe2": 4.69, "Fe3": 4.65}, "chief_couplings": [{"pair": "Co–Fe3", "distance_Å": 3.92, "neighbours": 1, "spins": "opposed", "J_meV": -44.5}, {"pair": "Co–Fe3", "distance_Å": 3.97, "neighbours": 2, "spins": "opposed", "J_meV": -35.0}, {"pair": "Co–Fe2", "distance_Å": 3.92, "neighbours": 1, "spins": "opposed", "J_meV": -41.5}, {"pair": "Co–Fe2", "distance_Å": 3.99, "neighbours": 2, "spins": "opposed", "J_meV": -32.5}, {"pair": "Fe1–Fe3", "distance_Å": 3.94, "neighbours": 2, "spins": "opposed", "J_meV": -40.3}, {"pair": "Fe1–Fe3", "distance_Å": 3.98, "neighbours": 1, "spins": "opposed", "J_meV": -37.2}, {"pair": "Fe1–Fe2", "distance_Å": 3.97, "neighbours": 2, "spins": "opposed", "J_meV": -39.4}, {"pair": "Fe1–Fe2", "distance_Å": 4.0, "neighbours": 1, "spins": "opposed", "J_meV": -38.6}]}, "structure": {"cell": {"a": 5.619, "b": 5.575, "c": 9.668, "alpha": 89.57, "beta": 72.93, "gamma": 60.64}, "sites": [["Bi", "1a", 0, 0, 0], ["Bi", "1a", -0.0147, 0.5096, 0.5091], ["Bi", "1a", 0.4948, 0.2516, 0.7533], ["Bi", "1a", 0.4932, 0.7511, 0.2515], ["Co", "1a", 0.1567, 0.9204, 0.6416], ["Fe", "1a", 0.1558, 0.421, 0.1454], ["Fe", "1a", 0.661, 0.6697, 0.8926], ["Fe", "1a", 0.6531, 0.1712, 0.3932], ["O", "1a", 0.3515, 0.5596, 0.9935], ["O", "1a", 0.3609, 0.8838, 0.7857], ["O", "1a", 0.3432, 0.0462, 0.4931], ["O", "1a", 0.3559, 0.0297, 0.0545], ["O", "1a", 0.3491, 0.5162, 0.5606], ["O", "1a", 0.347, 0.3896, 0.2908], ["O", "1a", 0.8562, 0.341, 0.7414], ["O", "1a", 0.8529, 0.5099, 0.0371], ["O", "1a", 0.8468, 0.8443, 0.2417], ["O", "1a", 0.8471, 0.3713, 0.3065], ["O", "1a", 0.8459, 1, 0.5373], ["O", "1a", 0.8638, 0.8662, 0.803]], "relaxed_in": "r²SCAN+U (U = 2.3 eV on Co and 2.5 eV on Fe)", "starting_structure": "a calculated one from the Alexandria database"}, "ground_state": {"method": "r²SCAN+U", "program": "dft", "energy_above_hull_meV_per_atom": 26, "magnetic_order": "ferrimagnetic", "kind_of_order_is_decided_in_this_method": false}, "notes_on_the_results": {"notes": ["In this calculation it is an insulator. The moment on O3 (0.18 μB) counts as induced, and not as a spin.", "All of one atom's couplings add up to: Co +221, Fe1 +237, Fe2 +226, Fe3 +235 meV. In such a sum each counts as positive where it favours this order. The model fades them out between 7 and 14 Å, and each sum is of the faded ones, though the chief couplings are given whole. In the model, parallel spins lie 228 meV per spin above this order, with the structure held.", "In the model this order is stable against every small turn, so no spiral, canting or other order lies lower.", "The magnons are from linear spin-wave theory without anisotropy, and the long waves' energy doesn't go as the square of their wavevector, so no stiffness is given for them.", "With the same couplings, quantum spins that all had one S would have mean-field and Curie–Weiss temperatures (S + 1)/S times as large as these classical ones. But the model's moments differ in size, and if the real spins do too, no such factor holds."]}, "run_times": {"this_property": ["r²SCAN single point (20 atoms, 75 k-points, spin-polarised, light settings): 36 s on 16 vCPUs (AMD EPYC).", "r²SCAN single point with exchange couplings (20 atoms, 108 k-points, spin-polarised): 15 min on 16 vCPUs (AMD EPYC).", "UppASD, classical Heisenberg Monte Carlo temperature scan with the model's ground state and spin waves (4 spins and 356 couplings per cell, supercells of some thousands of spins): 17 s on 16 vCPUs (Intel Xeon).", "Together these used 4.3 vCPU-hours."]}}